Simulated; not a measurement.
{"formula": "YAg5Te4", "space_group": "Immm", "property": "dielectric response", "method": {"name": "r²SCAN perturbation theory for the field, and r²SCAN+rVV10 finite displacements for the vibrations, at 0 K", "program": "dft", "known_error": "In our tests against measurements, in r²SCAN, electronic permittivities over 5, in transition metals' compounds, were typically 16% too high (12 crystals)."}, "notes": ["In our tests on crystals that have gaps under 1.5 eV and no Pb or Bi, the electronic permittivity was up to 40% off.", "The indices and the reflectance, at normal incidence, hold well below the gap and above the vibrations, and the polarisability is by Clausius and Mossotti's relation. A single permittivity is a mean over directions, and the single index and the reflectance follow from the mean electronic permittivity. The principal indices are listed lowest first, and the birefringence is their spread.", "Tensors have x along a and y in the plane of a and b, and a Born tensor is that of the atom at its site's listed position, with a row for each direction of the field. An element's sites are numbered in the structure's order.", "The listed frequencies are harmonic, at Γ and transverse, with each degenerate set given once, and a negative one is imaginary. Stability away from Γ wasn't calculated.", "The values leave out spin–orbit coupling.", "The remaining notes are on the crystal's structure and ground state.", "r²SCAN+rVV10 puts Cu's and Ag's filled d levels too high, so such a compound's gap is typically 0.6 to 1.1 eV too narrow, and can close."], "caution": "Some of these results are doubtful; see the notes after them.", "values": {"static_permittivity": null, "electronic_permittivity": 11.6, "ionic_permittivity": null, "refractive_index": 3.4, "principal_refractive_indices": [3.115, 3.441, 3.625], "birefringence": 0.51, "reflectance_below_the_gap": 0.298, "electronic_polarisability_Å3_per_formula_unit": 50.8, "static_permittivity_tensor": null, "electronic_permittivity_tensor": [[13.1, 0, 0], [0, 11.8, 0], [0, 0, 9.71]], "born_charges_e": [{"site": "Ag1", "mean": 1.44, "tensor": [[1.96, 0, 0], [0, 2.11, 0], [0, 0, 0.26]]}, {"site": "Ag2", "mean": 1.31, "tensor": [[1.44, 0, 0], [0, 1.37, -0.18], [0, -0.23, 1.13]]}, {"site": "Y", "mean": 4.16, "tensor": [[4.73, 0, 0], [0, 3.18, 0], [0, 0, 4.58]]}, {"site": "Te1", "mean": -2.69, "tensor": [[-3.3, 0, 0], [0, -2.76, 0], [0, 0, -2.0]]}, {"site": "Te2", "mean": -2.74, "tensor": [[-2.92, 0, 0], [0, -2.62, 0], [0, 0, -2.67]]}], "infrared_active_frequencies_cm-1": [-23, -7, 30, 44, 67, 78, 78, 96, 101, 101, 131, 135, 142, 147], "permittivity_that_each_adds": null, "other_optical_frequencies_cm-1": [37, 47, 58, 61, 65, 77, 95, 97, 116, 128, 136, 138, 152], "highest_polar_longitudinal_frequency_cm-1": 163}, "structure": {"cell": {"a": 4.428, "b": 8.355, "c": 14.779}, "sites": [["Ag", "2a", 0, 0, 0], ["Ag", "8l", 0, 0.2164, 0.3124], ["Y", "2d", 0.5, 0, 0.5], ["Te", "4h", 0, 0.2666, 0.5], ["Te", "4j", 0.5, 0, 0.2886]], "relaxed_in": "r²SCAN+rVV10", "starting_structure": "a calculated one from the Alexandria database"}, "ground_state": {"method": "r²SCAN+rVV10", "program": "dft", "energy_above_hull_meV_per_atom": 90, "magnetic_order": "none"}, "notes_on_the_results": {"notes": ["The least direct gap is only 0.32 eV in r²SCAN+rVV10, whose gaps are usually too narrow, so the electronic permittivity and the figures that grow with it may be too large. In our tests r²SCAN's ε∞ was 7% above measurement in GaAs, but 29% in Cu₂O, whose band edge has d states.", "The static permittivity is too unsure to count as a result. A vibration at Γ is imaginary, at 23i cm⁻¹, so in r²SCAN+rVV10 the crystal would distort, unless zero-point motion or heat holds it. The ions' response holds only at a minimum. Moving the atoms along the vibration at 23i cm⁻¹ would lower the space group to Imm2. From the electrons and the real vibrations alone, the static permittivity would be 26.0 along a, 19.1 along b and 15.4 along c, with a mean of 20.2.", "The lowest optical vibration's kinetic energy is 47% Ag, 37% Te and 16% Y, and the highest one's 84% Te and 16% Ag.", "By site, the lowest vibration's kinetic energy is 35% Ag2, 31% Te1, 16% Y and 12% Ag1.", "The structure's symmetry forbids piezoelectricity."]}, "run_times": {"this_property": ["r²SCAN+rVV10 finite-difference Γ-point phonons with their ground state, 2 runs (10 atoms): 1.8 min (135 k-points) and 9.5 min (540 k-points) on 16 vCPUs (Intel Xeon).", "r²SCAN DFPT permittivity and Born charges with their ground state (10 atoms, 135 k-points, further k-points of its own for the field's response): 1.7 min on 16 vCPUs (Intel Xeon).", "Together these used 3.5 vCPU-hours."]}}